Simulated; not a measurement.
{"formula": "Bi2FeIrO8", "space_group": "Cmmm", "property": "magnetic ground state among collinear orders", "method": {"name": "r²SCAN+U (U = 2.5 eV on Fe)", "program": "dft", "known_error": "On oxides and halides with a U in our tests, it told rightly whether a magnet has a net moment or is an antiferromagnet in 158 of 184, missed measured ordered moments by 0.3 μB on average, and gave an order to 10 of 11 that really have none. Its competing phases and elements may have used one too. Put on one zero, their energies agreed within 0.13 meV per atom in nine of ten, but about one magnetic run in fifty ended in another state."}, "notes": ["The moments are spins alone, and a site's is that within a sphere whose radius is about 0.4 of its atom's shortest bond. That holds only a third to three quarters of a 4d or 5d ion's spin.", "A label such as O1 counts that element's sites, in the structure's order.", "Moments that are too large can reverse the polarisation's sign, as they do in iron."], "caution": "Some of these results are doubtful; see the notes after them.", "structure": {"cell": {"a": 6.749, "b": 6.798, "c": 6.649}, "sites": [["Bi", "4k", 0, 0, 0.2471], ["Fe", "2b", 0.5, 0, 0], ["Ir", "2c", 0.5, 0, 0.5], ["O", "4g", 0.2073, 0, 0], ["O", "4h", 0.217, 0, 0.5], ["O", "8n", 0, 0.3224, 0.2558]], "relaxed_in": "r²SCAN+U (U = 2.5 eV on Fe)", "starting_structure": "a calculated one from the Alexandria database"}, "values": {"magnetic_order": "ferrimagnetic", "kind_of_order_is_decided_in_this_method": false, "net_moment_μB_per_formula_unit": 3.24, "magnetisation_T": 0.25, "site_moments_μB": {"Fe": 3.93, "Ir": -0.53, "O1": 0.05, "O2": -0.12}, "spin_polarisation_at_fermi_level_percent": -19, "list_of_orders": [{"order": "the ground state's order (spins opposed in all of the Fe–Ir pairs at 3.33 Å and none of the Fe–Fe pairs at 4.79 Å)", "energy_meV_per_magnetic_atom": -2.8}, {"order": "spins opposed in half of the Fe–Ir pairs at 3.33 Å and none of the Fe–Fe pairs at 4.79 Å", "energy_meV_per_magnetic_atom": -1.2}, {"order": "parallel spins", "energy_meV_per_magnetic_atom": 0}]}, "ground_state": {"method": "r²SCAN+U", "program": "dft", "energy_above_hull_meV_per_atom": 99}, "notes_on_the_results": {"notes": ["By their coarse meshes of k-points, the list's energies can be several meV off.", "The polarisation is averaged over about 0.1 eV, and is negative since it favours the minority spin.", "The crystal's relaxation began in space group P2/m with 12 atoms in the primitive cell, and ended within 0.03 Å of the higher symmetry of space group Cmmm.", "The magnetic order is undecided, since the lowest states are too close to rank with confidence. One of them has opposed spins and no net moment, and the values are for another. Spins are opposed in all of the Fe–Ir pairs at 3.32 Å and in none of the Fe–Fe pairs at 4.79 Å.", "This is the lowest state found from 11 collinear starts. The list's distances and energies, per Fe or Ir atom, are from rougher runs with fewer k-points, on the structure relaxed from parallel spins. With the two compared states relaxed and with the full k-points, this state lies 5.0 meV per Fe or Ir atom below parallel spins. The list leaves out further states, from +4.2 up.", "The electrons with a U may settle in several states, and this is the lowest that a search found in this cell.", "Its bands and formation energy have no values with spin–orbit coupling, since the run with it ended with other moments than the run without, which may or may not be the coupling's doing.", "The sizes of their spin moments in μB with the coupling, and in brackets without it, are: Fe 3.93 (3.93), Ir 0.43 (0.50), net 5.35 (3.29) per formula unit.", "The crystal comes out as a metal with its U, which suits insulators: a U favours moments, and an order of charges or orbitals that would open a gap can be missed.", "The ground state leaves out spin–orbit coupling, which is strong on Ir, and can change or remove the moments, and with them the order and any gap."]}}